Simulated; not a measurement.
{"formula": "Ba2CoTeO6", "space_group": "C2/m", "property": "magnetic ground state among collinear orders", "method": {"name": "r²SCAN+U (U = 2.3 eV on Co)", "program": "dft", "known_error": "On oxides and halides with a U in our tests, it told rightly whether a magnet has a net moment or is an antiferromagnet in 158 of 184, missed measured ordered moments by 0.3 μB on average, and gave an order to 10 of 11 that really have none. Its competing phases and elements may have used any of our builds. Put on one zero, their energies agreed within 0.13 meV per atom in nine of ten, but about one magnetic run in fifty ended in another state."}, "notes": ["The moments are spins alone, and a site's is that within a sphere whose radius is about 0.4 of its atom's shortest bond.", "A label such as Co1 counts that element's sites, in the structure's order.", "The values with spin–orbit coupling rest on a further run, with no atom moved and the spins started along c. All the others leave it out.", "In our tests on oxides, the gap in r²SCAN with a U missed measured ones by 0.5 eV on average, and was about as often too wide as too narrow.", "With a U, an order of the d orbitals can distort a crystal far more than it really does."], "caution": "Some of these results are doubtful; see the notes after them.", "structure": {"cell": {"a": 10.09, "b": 5.801, "c": 14.312, "beta": 90.14}, "sites": [["Ba", "4i", 0.0008, 0, 0.7508], ["Ba", "4i", 0.3303, 0, 0.3998], ["Ba", "4i", 0.3334, 0, 0.0887], ["Co", "2a", 0, 0, 0], ["Co", "4i", 0.3359, 0, 0.6487], ["Te", "2c", 0, 0, 0.5], ["Te", "4i", 0.3334, 0, 0.8403], ["O", "4i", 0.1601, 0, 0.5738], ["O", "4i", 0.1739, 0, 0.9141], ["O", "4i", 0.4857, 0, 0.7577], ["O", "8j", 0.073, 0.2343, 0.4195], ["O", "8j", 0.0884, 0.2611, 0.084], ["O", "8j", 0.2416, 0.2716, 0.2445]], "relaxed_in": "r²SCAN+U (U = 2.3 eV on Co)", "starting_structure": "a calculated one from the Open Quantum Materials Database"}, "values": {"magnetic_order": "antiferromagnetic", "kind_of_order_is_decided_in_this_method": true, "net_moment_μB_per_formula_unit": 0.0, "site_moments_μB": {"Co1": [2.64, -2.64], "Co2": [2.57, -2.57], "O3": [0.05, -0.05], "O6": [0.04, -0.04]}, "with_spin_orbit": {"sizes_of_spin_moments_μB": {"Co": 2.59}}, "without_it_on_the_same_k_points": {"sizes_of_spin_moments_μB": {"Co": 2.59}}, "list_of_orders": [{"order": "the ground state's order (spins opposed in none of the Co2–Co2 pairs at 5.40 Å, all at 5.43 Å, none of the Co1–Co2 pairs at 6.03 Å and all at 6.07 Å)", "energy_meV_per_magnetic_atom": -10.0}, {"order": "spins opposed in none of the Co2–Co2 pairs at 5.40 Å, all at 5.43 Å, all of the Co1–Co2 pairs at 6.03 Å and none at 6.07 Å", "energy_meV_per_magnetic_atom": -9.5}, {"order": "spins opposed in all of the Co2–Co2 pairs at 5.40 Å, half at 5.43 Å, half of the Co1–Co2 pairs at 6.03 Å and none at 6.07 Å", "energy_meV_per_magnetic_atom": -9.3}, {"order": "parallel spins", "energy_meV_per_magnetic_atom": 0}]}, "ground_state": {"method": "r²SCAN+U", "program": "dft", "energy_above_hull_meV_per_atom": 0}, "notes_on_the_results": {"notes": ["By their coarse meshes of k-points, the list's energies can be several meV off.", "The crystal's relaxation began in space group P-3m1 with 30 atoms in the primitive cell, and didn't keep that symmetry.", "Spins are parallel out to 5.40 Å, and opposed in all of the Co2–Co2 pairs at 5.43 Å and in none of the Co1–Co1 pairs at 5.80 Å. The spins form (100) layers 1.7 Å apart, three up and three down.", "This is the lowest state found from 14 collinear starts. The list's distances and energies, per Co, are from rougher runs with fewer k-points, on the structure relaxed from parallel spins. With the full k-points, and relaxed only where that promised a gain, this state lies 10.0 meV per Co below parallel spins. Relaxing this order promised next to no gain, so its structure is the one to which the parallel start relaxed. The list leaves out further states, from −9.2 up.", "The electrons with a U may settle in several states, and this is the lowest that a search found in this cell. The orbitals with a U have less symmetry than the starting structure, and the atoms were free to follow. A run that starts from free atoms' orbitals, with high parallel spins, ends instead in a metal. That lies 86 meV per atom above the lowest state that a search of the orbitals finds, with both on a starting guess that a learned potential had relaxed and DFT hadn't."]}}